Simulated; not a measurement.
{"formula": "ZrNbAl2", "space_group": "P4/mmm", "property": "relaxed structure and formation energy", "method": {"name": "r²SCAN", "program": "dft", "known_error": "On alloys and other crystals with few anions or none in our tests, it missed measured formation enthalpies by 0.05 eV per atom and volumes by 1.5% on average. Its competing phases and elements may have used any of our builds. Put on one zero, their energies agreed within 0.13 meV per atom in nine of ten, but about one magnetic run in fifty ended in another state."}, "notes": ["A learned potential took the relaxation's first steps, and DFT finished it. No distortion of lower symmetry was looked for, except any that an order of spins or orbitals brings, so the crystal may be unstable against one.", "The hull is built from a list of measured and predicted phases of these elements, in the same method. Most of those were relaxed by a learned potential and then loosely by DFT, which in a few left the potential's cell as it was.", "In our tests the cohesive energies of 22 transition metals missed by 0.4 eV per atom on average, and a compound carries its elements' errors in proportion.", "The states at the Fermi level are averaged over about 0.1 eV.", "The formation energy is relative to ω-Zr (lower in r²SCAN than its usual form), bcc Nb and fcc Al.", "Our list of phases has no other structure of this formula, so none was compared."], "values": {"formation_energy_eV_per_atom": -0.398, "energy_above_hull_meV_per_atom": 103, "cohesive_energy_eV_per_atom": 5.22, "band_gap_eV": 0.0, "states_at_fermi_level_per_eV_per_atom": 0.5, "unenhanced_sommerfeld_coefficient_mJ_per_K2_per_mol_of_atoms": 1.18, "density_g_per_cm3": 5.52, "volume_Å3_per_atom": 17.91, "magnetic_order": "none", "dimensions_of_bonding": 3, "is_polar": false, "nearest_neighbours_Å": {"Al–Al": 2.93, "Zr–Nb": 2.93}, "neighbours": {"Zr": "4 Nb at 2.93 Å and 8 Al at 2.94 Å [cuboctahedron]", "Nb": "4 Zr at 2.93 Å and 8 Al at 2.94 Å [cuboctahedron]", "Al": "4 Al at 2.93 Å, 4 Zr at 2.94 Å and 4 Nb at 2.94 Å [cuboctahedron]"}, "lowest_mixture_of_other_formulas": [{"formula": "Zr5NbAl7", "space_group": "R3m", "share_of_atoms": 0.464, "formation_energy_eV_per_atom": -0.557, "structure_is_from": "our own calculations"}, {"formula": "Nb2Al", "space_group": "P4_2/mnm", "share_of_atoms": 0.321, "formation_energy_eV_per_atom": -0.349, "structure_is_from": "the Materials Project"}, {"formula": "ZrAl2", "space_group": "P6_3/mmc", "share_of_atoms": 0.214, "formation_energy_eV_per_atom": -0.607, "structure_is_from": "the Materials Project"}], "energy_above_that_mixture_meV_per_atom": 103}, "structure": {"cell": {"a": 4.144, "c": 4.172}, "sites": [["Zr", "1a", 0, 0, 0], ["Nb", "1c", 0.5, 0.5, 0], ["Al", "2e", 0, 0.5, 0.5]], "relaxed_in": "r²SCAN", "before_relaxation": {"source": "a calculated one from the Alexandria database", "space_group": "P4/mmm", "cell": {"a": 4.174, "c": 4.149}, "sites": [["Zr", "1a", 0, 0, 0], ["Nb", "1c", 0.5, 0.5, 0], ["Al", "2e", 0, 0.5, 0.5]]}}, "notes_on_the_results": {"notes": ["No lower state came from starting with parallel or opposed spins."]}, "run_times": {"relaxation_and_ground_state": ["The learned potential PET-MAD, first guess at the structure, which DFT may not use (4 atoms): 11 s on 4 vCPUs (AMD EPYC).", "r²SCAN single point, 9 runs: from 4 s (4 atoms, 432 k-points, light settings) to 17 s (8 atoms, 216 k-points, spin-polarised, light settings) on 4 vCPUs (Intel Xeon), summing to 92 s.", "r²SCAN relaxation (4 atoms, 588 k-points, 6 steps): 9 s on 4 vCPUs (Intel Xeon).", "r²SCAN relaxation (4 atoms, 2,816 k-points, 5 steps): 9 s on 16 vCPUs (AMD EPYC).", "r²SCAN single point with band energies (4 atoms, 588 k-points, bands at 270 k-points): 8 s on 4 vCPUs (Intel Xeon).", "Together these used 10 vCPU-minutes."]}}